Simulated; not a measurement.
{"formula": "C16H17AlBrNS", "space_group": "P-1", "property": "orbital make-up of the electronic states", "method": {"name": "r²SCAN+rVV10, with Löwdin's projections of the states", "program": "our DFT code", "known_error": "In our tests on 61 crystals, our DFT code and VASP agreed within 0.05 eV on a centre and 1 point on a share nine times in ten, but another choice of orbitals often changes a share by 10 to 60% of itself, and typically moves a centre by 0.1 eV, or by 0.3 for an early metal's d and 0.7 for a metal's p."}, "notes": ["Our DFT code projects the states on free atoms' orbitals, made orthogonal by Löwdin's method, and our own script averages over energy, so counts and shares are approximate.", "A shell's centre is the mean energy of the middle 80% of its filled states, over all its element's atoms, and its marks are the means around their 10% and 90% points. Its count includes its share of the bonds, so a formally empty shell has one too.", "Energies are from the valence-band top, and states are counted down to −12 eV. A shell may have gaps between its marks, so its centre is a mean and needn't be a level. Weight in a distant band can pull a mark far out, and the centre too.", "The shares of the highest filled and the lowest empty state are means over any states that are degenerate with them. Those within 0.3 eV can differ, since a flatter band nearby can outweigh that state.", "The rest of the states lies in shells that aren't named, such as most elements' outer s, or in no orbital, as between the atoms.", "These states are calculated without spin–orbit coupling, which would split Br 4p.", "The remaining notes are on the crystal's structure and ground state.", "In a crystal of molecules, the gap in r²SCAN+rVV10 was typically 35 to 45% narrower than by G₀W₀ in our tests."], "caution": "Some of these results are doubtful; see the notes after them.", "values": {"filled_shells": {"N 2p": {"electrons_per_atom": 3.6, "centre_eV": -5.11, "lower_mark_eV": -9.5, "upper_mark_eV": -1.6}, "H 1s": {"electrons_per_atom": 0.8, "centre_eV": -5.69, "lower_mark_eV": -11.1, "upper_mark_eV": -2.9}, "Al 3p": {"electrons_per_atom": 1.2, "centre_eV": -3.13, "lower_mark_eV": -11.0, "upper_mark_eV": 0.0}, "C 2p": {"electrons_per_atom": 3.0, "centre_eV": -4.28, "lower_mark_eV": -9.1, "upper_mark_eV": -0.7}, "S 3p": {"electrons_per_atom": 3.7, "centre_eV": -3.8, "lower_mark_eV": -7.9, "upper_mark_eV": -1.0}, "Br 4p": {"electrons_per_atom": 5.0, "centre_eV": -2.41, "lower_mark_eV": -5.6, "upper_mark_eV": -1.0}}, "shares_within_0.3_eV_of_the_valence_band_top_percent": {"C 2p": 72, "Al 3p": 13, "H 1s": 6, "S 3p": 1, "Br 4p": 1, "N 2p": 1, "the rest": 5}, "shares_within_0.3_eV_of_the_conduction_band_bottom_percent": {"C 2p": 71, "N 2p": 12, "S 3p": 11, "Br 4p": 2, "the rest": 4}, "shares_of_the_highest_filled_state_percent": {"C 2p": 72, "Al 3p": 15, "H 1s": 6, "Br 4p": 1, "the rest": 5}, "shares_of_the_lowest_empty_state_percent": {"C 2p": 71, "N 2p": 12, "S 3p": 10, "Br 4p": 2, "the rest": 4}}, "structure": {"cell": {"a": 9.58, "b": 9.73, "c": 10.137, "alpha": 63.87, "beta": 75.26, "gamma": 64.61}, "sites": [["N", "2i", 0.2319, 0.2383, 0.0553], ["H", "2i", 0.0275, 0.5871, 0.3596], ["H", "2i", 0.0696, 0.8633, 0.3018], ["H", "2i", 0.0644, 0.4707, 0.1753], ["H", "2i", 0.0221, 0.9749, 0.1175], ["H", "2i", 0.1443, -0.029, 0.4862], ["H", "2i", 0.0773, 0.1619, 0.9162], ["H", "2i", 0.1545, 0.5618, 0.8395], ["H", "2i", 0.1671, 0.6784, 0.9255], ["H", "2i", 0.0901, 0.1779, 0.4609], ["H", "2i", 0.2143, 0.73, 0.7353], ["H", "2i", 0.1946, 0.0832, 0.7003], ["H", "2i", 0.2165, 0.8757, 0.1575], ["H", "2i", 0.2782, 0.0712, 0.4016], ["H", "2i", 0.3916, 0.8448, 0.3045], ["H", "2i", 0.4586, 0.0745, 0.5946], ["H", "2i", 0.4438, 0.7441, 0.785], ["H", "2i", 0.4813, 0.6272, 0.6008], ["Al", "2i", 0.079, 0.1465, 0.2196], ["C", "2i", 0.1014, 0.9466, 0.1945], ["C", "2i", 0.1326, 0.6872, 0.826], ["C", "2i", 0.1425, 0.5131, 0.3288], ["C", "2i", 0.1563, 0.0882, 0.4093], ["C", "2i", 0.1636, 0.4471, 0.2258], ["C", "2i", 0.1935, 0.1573, 0.8703], ["C", "2i", 0.2597, 0.1139, 0.7494], ["C", "2i", 0.2711, 0.4833, 0.3913], ["C", "2i", 0.2791, 0.1963, 0.9321], ["C", "2i", 0.3123, 0.3524, 0.1849], ["C", "2i", 0.3332, 0.2844, 0.0763], ["C", "2i", 0.4095, 0.1095, 0.689], ["C", "2i", 0.4201, 0.393, 0.3502], ["C", "2i", 0.4269, 0.1986, 0.8661], ["C", "2i", 0.4403, 0.3283, 0.2463], ["C", "2i", 0.4944, 0.1537, 0.745], ["S", "2i", 0.4973, 0.2688, 0.9551], ["Br", "2i", 0.2412, 0.5659, 0.538]], "relaxed_in": "r²SCAN+rVV10", "starting_structure": "a measured one from the Crystallography Open Database"}, "ground_state": {"method": "r²SCAN+rVV10", "program": "our DFT code", "energy_above_hull_meV_per_atom": 245, "magnetic_order": "none"}, "notes_on_the_results": {"notes": ["What a shell has below the lowest energy that is counted, as in the 2s bands of N, O and F, is left out, so its count can be short. That limit may run through a band here, so the marks and centres of H 1s and Al 3p may depend on it."]}, "run_times": {"this_property": ["Our DFT code, r²SCAN+rVV10 single point with density of states (74 atoms, 3×3×3 k-mesh, 294-point k-mesh for the density of states): 3.5 min on 16 vCPUs (AMD EPYC)."]}}